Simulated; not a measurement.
{"series": "A molecule breaks one of a surface atom's bonds (the proton's relay: H₂O; the surface: Si₀.₅Ge₀.₅(100), with OH on each dimer's Si and H on its Ge, on alternate sides of the row; the site: 4; the bond: to *Ge (a back bond); the atom's end groups: (OH); the atom's bonds to the solid: 3)", "what_changes": "the etchant", "about": "These values are gathered from the members' own records, and the series may have further members that aren't given here. A pair of members is compared in the methods that have both. The methods disagree on it if two put it in opposite orders, each by more than any stated margin, and it's otherwise too close to tell if one is within that margin. Signs are counted likewise. A percentage is null where the mean size is within the margin. Agreement between methods doesn't show that they're right.", "quantities": [{"quantity": "the barrier from the lowest earlier minimum on the surface to the saddle, in eV", "methods_and_checks": [{"for": ["HF"], "about": "Plane-wave PAW DFT on slabs in VASP 6.6.1, with no zero-point terms. A learned potential proposed the structures, r²SCAN+rVV10 converged them, and any other method is a single point on those. Where 17 saddles from the same search were set against experiments, mostly for small molecules on silicon and metals, r²SCAN+rVV10's energy from the gas was off by 0.38 eV on average (70% of their mean size), and too low in 16. Against seven measured activation energies of eliminations from silanes, halodisilanes and germanes in the gas, r²SCAN+rVV10 with zero-point terms was off by 0.18 eV on average (8%), and missed our mark on the changes between like reactions (0.28 eV off, or about 100% of their mean size). On those molecules ωB97M-V (7%) and CCSD(T) (5%) met our marks. The highest step of one atom's removal didn't predict the measured activation energies of eight whole etches of Si and SiO₂, and missed our mark. Three of those, all by halogens or their atoms, had a stage for which no path to a stable product was found, and the other five were off by 0.8 eV on average (about 80%). These checks, and any counts of repeated searches, are from calculations in our DFT code, another code. The quickest 26 of 28 steps that were searched afresh in both codes had the same sort of outcome, though in one a search found only a part of the path. Their r²SCAN+rVV10 barriers and other energies differed by a mean 0.018 eV (under 2%), and by at most 0.05 eV but for two reaction energies (0.13 and 0.28 eV), whose searches probably found different products. The other 2 weren't compared. RPBE has no dispersion term, so can put a state that dispersion binds, as it does a large adsorbed molecule, far too high. The methods' agreement is therefore also counted without it."}, {"for": ["H₂O"], "about": "Plane-wave PAW DFT on slabs in VASP 6.6.1, with no zero-point terms. A learned potential proposed the structures, r²SCAN+rVV10 converged them, and any other method is a single point on those. Where 17 saddles from the same search were set against experiments, mostly for small molecules on silicon and metals, r²SCAN+rVV10's energy from the gas was off by 0.38 eV on average (70% of their mean size), and too low in 16. Against seven measured activation energies of eliminations from silanes, halodisilanes and germanes in the gas, r²SCAN+rVV10 with zero-point terms was off by 0.18 eV on average (8%), and missed our mark on the changes between like reactions (0.28 eV off, or about 100% of their mean size). On those molecules ωB97M-V (7%) and CCSD(T) (5%) met our marks. The highest step of one atom's removal didn't predict the measured activation energies of eight whole etches of Si and SiO₂, and missed our mark. Three of those, all by halogens or their atoms, had a stage for which no path to a stable product was found, and the other five were off by 0.8 eV on average (about 80%). These checks, and any counts of repeated searches, are from calculations in our DFT code, another code. The quickest 26 of 28 steps that were searched afresh in both codes had the same sort of outcome, though in one a search found only a part of the path. Their r²SCAN+rVV10 barriers and other energies differed by a mean 0.018 eV (under 2%), and by at most 0.05 eV but for two reaction energies (0.13 and 0.28 eV), whose searches probably found different products. The other 2 weren't compared. RPBE has no dispersion term, so can put a state that dispersion binds, as it does a large adsorbed molecule, far too high. The methods' agreement is therefore also counted without it. A value “on a cluster” is a hybrid's on the slab, corrected to the named method on a cluster that is cut from it, and so isn't independent of that hybrid's."}], "members": [{"member": "HF", "note": "Its own record lists a doubt. The first saddle only exchanges the acid's proton with one of the water's, which the step doesn't need. At the second the bond has already parted, and the water delivers the proton. ", "r²SCAN+rVV10": 1.27, "HSE06-D3(BJ)": 1.47, "rev-vdW-DF2": 1.25, "RPBE": 1.45}, {"member": "H₂O", "note": "Its own record lists a doubt.", "r²SCAN+rVV10": 1.58, "HSE06-D3(BJ)": 1.76, "rev-vdW-DF2": 1.51, "RPBE": 1.84, "ωB97M-V on a cluster": 1.75}], "agreement": {"margin": 0.03, "all methods but RPBE and ωB97M-V on a cluster": {"on_each_member's_sign": {"agree": 2, "disagree": 0}, "on_each_pair's_order": {"agree": 1, "disagree": 0}}, "all methods": {"on_each_member's_sign": {"agree": 2, "disagree": 0}, "on_each_pair's_order": {"agree": 1, "disagree": 0}}, "HSE06-D3(BJ) against r²SCAN+rVV10": {"on_each_member's_sign": {"agree": 2, "disagree": 0}, "on_each_pair's_order": {"agree": 1, "disagree": 0}, "mean_difference": 0.19, "mean_absolute_difference_as_percent_of_the_mean_size": 13.3, "mean_absolute_difference_in_changes_between_members_as_percent_of_their_mean_size": 6.5}, "rev-vdW-DF2 against r²SCAN+rVV10": {"on_each_member's_sign": {"agree": 2, "disagree": 0}, "on_each_pair's_order": {"agree": 1, "disagree": 0}, "mean_difference": -0.045, "mean_absolute_difference_as_percent_of_the_mean_size": 3.2, "mean_absolute_difference_in_changes_between_members_as_percent_of_their_mean_size": 16.1}, "RPBE against r²SCAN+rVV10": {"on_each_member's_sign": {"agree": 2, "disagree": 0}, "on_each_pair's_order": {"agree": 1, "disagree": 0}, "mean_difference": 0.22, "mean_absolute_difference_as_percent_of_the_mean_size": 15.4, "mean_absolute_difference_in_changes_between_members_as_percent_of_their_mean_size": 25.8}}}, {"quantity": "the largest rise on the whole way from the reactants to the products, any desorption included, in eV", "methods_and_checks": [{"for": ["HF"], "about": "Plane-wave PAW DFT on slabs in VASP 6.6.1, with no zero-point terms. A learned potential proposed the structures, r²SCAN+rVV10 converged them, and any other method is a single point on those. Where 17 saddles from the same search were set against experiments, mostly for small molecules on silicon and metals, r²SCAN+rVV10's energy from the gas was off by 0.38 eV on average (70% of their mean size), and too low in 16. Against seven measured activation energies of eliminations from silanes, halodisilanes and germanes in the gas, r²SCAN+rVV10 with zero-point terms was off by 0.18 eV on average (8%), and missed our mark on the changes between like reactions (0.28 eV off, or about 100% of their mean size). On those molecules ωB97M-V (7%) and CCSD(T) (5%) met our marks. The highest step of one atom's removal didn't predict the measured activation energies of eight whole etches of Si and SiO₂, and missed our mark. Three of those, all by halogens or their atoms, had a stage for which no path to a stable product was found, and the other five were off by 0.8 eV on average (about 80%). These checks, and any counts of repeated searches, are from calculations in our DFT code, another code. The quickest 26 of 28 steps that were searched afresh in both codes had the same sort of outcome, though in one a search found only a part of the path. Their r²SCAN+rVV10 barriers and other energies differed by a mean 0.018 eV (under 2%), and by at most 0.05 eV but for two reaction energies (0.13 and 0.28 eV), whose searches probably found different products. The other 2 weren't compared. RPBE has no dispersion term, so can put a state that dispersion binds, as it does a large adsorbed molecule, far too high. The methods' agreement is therefore also counted without it."}, {"for": ["H₂O"], "about": "Plane-wave PAW DFT on slabs in VASP 6.6.1, with no zero-point terms. A learned potential proposed the structures, r²SCAN+rVV10 converged them, and any other method is a single point on those. Where 17 saddles from the same search were set against experiments, mostly for small molecules on silicon and metals, r²SCAN+rVV10's energy from the gas was off by 0.38 eV on average (70% of their mean size), and too low in 16. Against seven measured activation energies of eliminations from silanes, halodisilanes and germanes in the gas, r²SCAN+rVV10 with zero-point terms was off by 0.18 eV on average (8%), and missed our mark on the changes between like reactions (0.28 eV off, or about 100% of their mean size). On those molecules ωB97M-V (7%) and CCSD(T) (5%) met our marks. The highest step of one atom's removal didn't predict the measured activation energies of eight whole etches of Si and SiO₂, and missed our mark. Three of those, all by halogens or their atoms, had a stage for which no path to a stable product was found, and the other five were off by 0.8 eV on average (about 80%). These checks, and any counts of repeated searches, are from calculations in our DFT code, another code. The quickest 26 of 28 steps that were searched afresh in both codes had the same sort of outcome, though in one a search found only a part of the path. Their r²SCAN+rVV10 barriers and other energies differed by a mean 0.018 eV (under 2%), and by at most 0.05 eV but for two reaction energies (0.13 and 0.28 eV), whose searches probably found different products. The other 2 weren't compared. RPBE has no dispersion term, so can put a state that dispersion binds, as it does a large adsorbed molecule, far too high. The methods' agreement is therefore also counted without it. A value “on a cluster” is a hybrid's on the slab, corrected to the named method on a cluster that is cut from it, and so isn't independent of that hybrid's."}], "members": [{"member": "HF", "note": "Its own record lists a doubt. The first saddle only exchanges the acid's proton with one of the water's, which the step doesn't need. At the second the bond has already parted, and the water delivers the proton. ", "r²SCAN+rVV10": 1.27, "HSE06-D3(BJ)": 1.47, "rev-vdW-DF2": 1.25, "RPBE": 1.45}, {"member": "H₂O", "note": "Its own record lists a doubt.", "r²SCAN+rVV10": 1.58, "HSE06-D3(BJ)": 1.76, "rev-vdW-DF2": 1.51, "RPBE": 1.84, "ωB97M-V on a cluster": 1.75}], "agreement": {"margin": 0.03, "all methods but RPBE and ωB97M-V on a cluster": {"on_each_member's_sign": {"agree": 2, "disagree": 0}, "on_each_pair's_order": {"agree": 1, "disagree": 0}}, "all methods": {"on_each_member's_sign": {"agree": 2, "disagree": 0}, "on_each_pair's_order": {"agree": 1, "disagree": 0}}, "HSE06-D3(BJ) against r²SCAN+rVV10": {"on_each_member's_sign": {"agree": 2, "disagree": 0}, "on_each_pair's_order": {"agree": 1, "disagree": 0}, "mean_difference": 0.19, "mean_absolute_difference_as_percent_of_the_mean_size": 13.3, "mean_absolute_difference_in_changes_between_members_as_percent_of_their_mean_size": 6.5}, "rev-vdW-DF2 against r²SCAN+rVV10": {"on_each_member's_sign": {"agree": 2, "disagree": 0}, "on_each_pair's_order": {"agree": 1, "disagree": 0}, "mean_difference": -0.045, "mean_absolute_difference_as_percent_of_the_mean_size": 3.2, "mean_absolute_difference_in_changes_between_members_as_percent_of_their_mean_size": 16.1}, "RPBE against r²SCAN+rVV10": {"on_each_member's_sign": {"agree": 2, "disagree": 0}, "on_each_pair's_order": {"agree": 1, "disagree": 0}, "mean_difference": 0.22, "mean_absolute_difference_as_percent_of_the_mean_size": 15.4, "mean_absolute_difference_in_changes_between_members_as_percent_of_their_mean_size": 25.8}}}, {"quantity": "the saddle's energy from the gas, in eV", "methods_and_checks": [{"for": ["HF"], "about": "Plane-wave PAW DFT on slabs in VASP 6.6.1, with no zero-point terms. A learned potential proposed the structures, r²SCAN+rVV10 converged them, and any other method is a single point on those. Where 17 saddles from the same search were set against experiments, mostly for small molecules on silicon and metals, r²SCAN+rVV10's energy from the gas was off by 0.38 eV on average (70% of their mean size), and too low in 16. Against seven measured activation energies of eliminations from silanes, halodisilanes and germanes in the gas, r²SCAN+rVV10 with zero-point terms was off by 0.18 eV on average (8%), and missed our mark on the changes between like reactions (0.28 eV off, or about 100% of their mean size). On those molecules ωB97M-V (7%) and CCSD(T) (5%) met our marks. The highest step of one atom's removal didn't predict the measured activation energies of eight whole etches of Si and SiO₂, and missed our mark. Three of those, all by halogens or their atoms, had a stage for which no path to a stable product was found, and the other five were off by 0.8 eV on average (about 80%). These checks, and any counts of repeated searches, are from calculations in our DFT code, another code. The quickest 26 of 28 steps that were searched afresh in both codes had the same sort of outcome, though in one a search found only a part of the path. Their r²SCAN+rVV10 barriers and other energies differed by a mean 0.018 eV (under 2%), and by at most 0.05 eV but for two reaction energies (0.13 and 0.28 eV), whose searches probably found different products. The other 2 weren't compared. RPBE has no dispersion term, so can put a state that dispersion binds, as it does a large adsorbed molecule, far too high. The methods' agreement is therefore also counted without it."}, {"for": ["H₂O"], "about": "Plane-wave PAW DFT on slabs in VASP 6.6.1, with no zero-point terms. A learned potential proposed the structures, r²SCAN+rVV10 converged them, and any other method is a single point on those. Where 17 saddles from the same search were set against experiments, mostly for small molecules on silicon and metals, r²SCAN+rVV10's energy from the gas was off by 0.38 eV on average (70% of their mean size), and too low in 16. Against seven measured activation energies of eliminations from silanes, halodisilanes and germanes in the gas, r²SCAN+rVV10 with zero-point terms was off by 0.18 eV on average (8%), and missed our mark on the changes between like reactions (0.28 eV off, or about 100% of their mean size). On those molecules ωB97M-V (7%) and CCSD(T) (5%) met our marks. The highest step of one atom's removal didn't predict the measured activation energies of eight whole etches of Si and SiO₂, and missed our mark. Three of those, all by halogens or their atoms, had a stage for which no path to a stable product was found, and the other five were off by 0.8 eV on average (about 80%). These checks, and any counts of repeated searches, are from calculations in our DFT code, another code. The quickest 26 of 28 steps that were searched afresh in both codes had the same sort of outcome, though in one a search found only a part of the path. Their r²SCAN+rVV10 barriers and other energies differed by a mean 0.018 eV (under 2%), and by at most 0.05 eV but for two reaction energies (0.13 and 0.28 eV), whose searches probably found different products. The other 2 weren't compared. RPBE has no dispersion term, so can put a state that dispersion binds, as it does a large adsorbed molecule, far too high. The methods' agreement is therefore also counted without it. A value “on a cluster” is a hybrid's on the slab, corrected to the named method on a cluster that is cut from it, and so isn't independent of that hybrid's."}], "members": [{"member": "HF", "note": "Its own record lists a doubt. The first saddle only exchanges the acid's proton with one of the water's, which the step doesn't need. At the second the bond has already parted, and the water delivers the proton. ", "r²SCAN+rVV10": -0.18, "HSE06-D3(BJ)": 0.15, "rev-vdW-DF2": -0.11, "RPBE": 0.83}, {"member": "H₂O", "note": "Its own record lists a doubt.", "r²SCAN+rVV10": 0.22, "HSE06-D3(BJ)": 0.5, "rev-vdW-DF2": 0.24, "RPBE": 1.27, "ωB97M-V on a cluster": 0.52}], "agreement": {"margin": 0.03, "all methods but RPBE and ωB97M-V on a cluster": {"on_each_member's_sign": {"agree": 1, "disagree": 1}, "on_each_pair's_order": {"agree": 1, "disagree": 0}}, "all methods": {"on_each_member's_sign": {"agree": 1, "disagree": 1}, "on_each_pair's_order": {"agree": 1, "disagree": 0}}, "HSE06-D3(BJ) against r²SCAN+rVV10": {"on_each_member's_sign": {"agree": 1, "disagree": 1}, "on_each_pair's_order": {"agree": 1, "disagree": 0}, "mean_difference": 0.305, "mean_absolute_difference_as_percent_of_the_mean_size": 152.5, "mean_absolute_difference_in_changes_between_members_as_percent_of_their_mean_size": 12.5}, "rev-vdW-DF2 against r²SCAN+rVV10": {"on_each_member's_sign": {"agree": 2, "disagree": 0}, "on_each_pair's_order": {"agree": 1, "disagree": 0}, "mean_difference": 0.045, "mean_absolute_difference_as_percent_of_the_mean_size": 22.5, "mean_absolute_difference_in_changes_between_members_as_percent_of_their_mean_size": 12.5}, "RPBE against r²SCAN+rVV10": {"on_each_member's_sign": {"agree": 1, "disagree": 1}, "on_each_pair's_order": {"agree": 1, "disagree": 0}, "mean_difference": 1.03, "mean_absolute_difference_as_percent_of_the_mean_size": 515.0, "mean_absolute_difference_in_changes_between_members_as_percent_of_their_mean_size": 10.0}}}, {"quantity": "the adsorption energy, in eV", "methods_and_checks": [{"for": ["HF"], "about": "Plane-wave PAW DFT on slabs in VASP 6.6.1, with no zero-point terms. A learned potential proposed the structures, r²SCAN+rVV10 converged them, and any other method is a single point on those. Where 17 saddles from the same search were set against experiments, mostly for small molecules on silicon and metals, r²SCAN+rVV10's energy from the gas was off by 0.38 eV on average (70% of their mean size), and too low in 16. Against seven measured activation energies of eliminations from silanes, halodisilanes and germanes in the gas, r²SCAN+rVV10 with zero-point terms was off by 0.18 eV on average (8%), and missed our mark on the changes between like reactions (0.28 eV off, or about 100% of their mean size). On those molecules ωB97M-V (7%) and CCSD(T) (5%) met our marks. The highest step of one atom's removal didn't predict the measured activation energies of eight whole etches of Si and SiO₂, and missed our mark. Three of those, all by halogens or their atoms, had a stage for which no path to a stable product was found, and the other five were off by 0.8 eV on average (about 80%). These checks, and any counts of repeated searches, are from calculations in our DFT code, another code. The quickest 26 of 28 steps that were searched afresh in both codes had the same sort of outcome, though in one a search found only a part of the path. Their r²SCAN+rVV10 barriers and other energies differed by a mean 0.018 eV (under 2%), and by at most 0.05 eV but for two reaction energies (0.13 and 0.28 eV), whose searches probably found different products. The other 2 weren't compared. RPBE has no dispersion term, so can put a state that dispersion binds, as it does a large adsorbed molecule, far too high. The methods' agreement is therefore also counted without it."}, {"for": ["H₂O"], "about": "Plane-wave PAW DFT on slabs in VASP 6.6.1, with no zero-point terms. A learned potential proposed the structures, r²SCAN+rVV10 converged them, and any other method is a single point on those. Where 17 saddles from the same search were set against experiments, mostly for small molecules on silicon and metals, r²SCAN+rVV10's energy from the gas was off by 0.38 eV on average (70% of their mean size), and too low in 16. Against seven measured activation energies of eliminations from silanes, halodisilanes and germanes in the gas, r²SCAN+rVV10 with zero-point terms was off by 0.18 eV on average (8%), and missed our mark on the changes between like reactions (0.28 eV off, or about 100% of their mean size). On those molecules ωB97M-V (7%) and CCSD(T) (5%) met our marks. The highest step of one atom's removal didn't predict the measured activation energies of eight whole etches of Si and SiO₂, and missed our mark. Three of those, all by halogens or their atoms, had a stage for which no path to a stable product was found, and the other five were off by 0.8 eV on average (about 80%). These checks, and any counts of repeated searches, are from calculations in our DFT code, another code. The quickest 26 of 28 steps that were searched afresh in both codes had the same sort of outcome, though in one a search found only a part of the path. Their r²SCAN+rVV10 barriers and other energies differed by a mean 0.018 eV (under 2%), and by at most 0.05 eV but for two reaction energies (0.13 and 0.28 eV), whose searches probably found different products. The other 2 weren't compared. RPBE has no dispersion term, so can put a state that dispersion binds, as it does a large adsorbed molecule, far too high. The methods' agreement is therefore also counted without it. A value “on a cluster” is a hybrid's on the slab, corrected to the named method on a cluster that is cut from it, and so isn't independent of that hybrid's."}], "members": [{"member": "HF", "note": "Its own record lists a doubt.", "r²SCAN+rVV10": -1.45, "HSE06-D3(BJ)": -1.32, "rev-vdW-DF2": -1.36, "RPBE": -0.62}, {"member": "H₂O", "note": "Its own record lists a doubt.", "r²SCAN+rVV10": -1.35, "HSE06-D3(BJ)": -1.26, "rev-vdW-DF2": -1.28, "RPBE": -0.57, "ωB97M-V on a cluster": -1.23}], "agreement": {"margin": 0.03, "all methods but RPBE and ωB97M-V on a cluster": {"on_each_member's_sign": {"agree": 2, "disagree": 0}, "on_each_pair's_order": {"agree": 1, "disagree": 0}}, "all methods": {"on_each_member's_sign": {"agree": 2, "disagree": 0}, "on_each_pair's_order": {"agree": 1, "disagree": 0}}, "HSE06-D3(BJ) against r²SCAN+rVV10": {"on_each_member's_sign": {"agree": 2, "disagree": 0}, "on_each_pair's_order": {"agree": 1, "disagree": 0}, "mean_difference": 0.11, "mean_absolute_difference_as_percent_of_the_mean_size": 7.9, "mean_absolute_difference_in_changes_between_members_as_percent_of_their_mean_size": 40.0}, "rev-vdW-DF2 against r²SCAN+rVV10": {"on_each_member's_sign": {"agree": 2, "disagree": 0}, "on_each_pair's_order": {"agree": 1, "disagree": 0}, "mean_difference": 0.08, "mean_absolute_difference_as_percent_of_the_mean_size": 5.7, "mean_absolute_difference_in_changes_between_members_as_percent_of_their_mean_size": 20.0}, "RPBE against r²SCAN+rVV10": {"on_each_member's_sign": {"agree": 2, "disagree": 0}, "on_each_pair's_order": {"agree": 1, "disagree": 0}, "mean_difference": 0.805, "mean_absolute_difference_as_percent_of_the_mean_size": 57.5, "mean_absolute_difference_in_changes_between_members_as_percent_of_their_mean_size": 50.0}}}, {"quantity": "the reaction energy, in eV", "methods_and_checks": [{"for": ["HF"], "about": "Plane-wave PAW DFT on slabs in VASP 6.6.1, with no zero-point terms. A learned potential proposed the structures, r²SCAN+rVV10 converged them, and any other method is a single point on those. Where 17 saddles from the same search were set against experiments, mostly for small molecules on silicon and metals, r²SCAN+rVV10's energy from the gas was off by 0.38 eV on average (70% of their mean size), and too low in 16. Against seven measured activation energies of eliminations from silanes, halodisilanes and germanes in the gas, r²SCAN+rVV10 with zero-point terms was off by 0.18 eV on average (8%), and missed our mark on the changes between like reactions (0.28 eV off, or about 100% of their mean size). On those molecules ωB97M-V (7%) and CCSD(T) (5%) met our marks. The highest step of one atom's removal didn't predict the measured activation energies of eight whole etches of Si and SiO₂, and missed our mark. Three of those, all by halogens or their atoms, had a stage for which no path to a stable product was found, and the other five were off by 0.8 eV on average (about 80%). These checks, and any counts of repeated searches, are from calculations in our DFT code, another code. The quickest 26 of 28 steps that were searched afresh in both codes had the same sort of outcome, though in one a search found only a part of the path. Their r²SCAN+rVV10 barriers and other energies differed by a mean 0.018 eV (under 2%), and by at most 0.05 eV but for two reaction energies (0.13 and 0.28 eV), whose searches probably found different products. The other 2 weren't compared. RPBE has no dispersion term, so can put a state that dispersion binds, as it does a large adsorbed molecule, far too high. The methods' agreement is therefore also counted without it."}, {"for": ["H₂O"], "about": "Plane-wave PAW DFT on slabs in VASP 6.6.1, with no zero-point terms. A learned potential proposed the structures, r²SCAN+rVV10 converged them, and any other method is a single point on those. Where 17 saddles from the same search were set against experiments, mostly for small molecules on silicon and metals, r²SCAN+rVV10's energy from the gas was off by 0.38 eV on average (70% of their mean size), and too low in 16. Against seven measured activation energies of eliminations from silanes, halodisilanes and germanes in the gas, r²SCAN+rVV10 with zero-point terms was off by 0.18 eV on average (8%), and missed our mark on the changes between like reactions (0.28 eV off, or about 100% of their mean size). On those molecules ωB97M-V (7%) and CCSD(T) (5%) met our marks. The highest step of one atom's removal didn't predict the measured activation energies of eight whole etches of Si and SiO₂, and missed our mark. Three of those, all by halogens or their atoms, had a stage for which no path to a stable product was found, and the other five were off by 0.8 eV on average (about 80%). These checks, and any counts of repeated searches, are from calculations in our DFT code, another code. The quickest 26 of 28 steps that were searched afresh in both codes had the same sort of outcome, though in one a search found only a part of the path. Their r²SCAN+rVV10 barriers and other energies differed by a mean 0.018 eV (under 2%), and by at most 0.05 eV but for two reaction energies (0.13 and 0.28 eV), whose searches probably found different products. The other 2 weren't compared. RPBE has no dispersion term, so can put a state that dispersion binds, as it does a large adsorbed molecule, far too high. The methods' agreement is therefore also counted without it. A value “on a cluster” is a hybrid's on the slab, corrected to the named method on a cluster that is cut from it, and so isn't independent of that hybrid's."}], "members": [{"member": "HF", "note": "Its own record lists a doubt.", "r²SCAN+rVV10": -0.9, "HSE06-D3(BJ)": -0.68, "rev-vdW-DF2": -0.76, "RPBE": -0.36}, {"member": "H₂O", "note": "Its own record lists a doubt. It's to the lowest product found. The path's own is -0.44 eV in r²SCAN+rVV10.", "r²SCAN+rVV10": -0.55, "HSE06-D3(BJ)": -0.35, "rev-vdW-DF2": -0.43, "RPBE": 0.05}], "agreement": {"margin": 0.03, "all methods but RPBE": {"on_each_member's_sign": {"agree": 2, "disagree": 0}, "on_each_pair's_order": {"agree": 1, "disagree": 0}}, "all methods": {"on_each_member's_sign": {"agree": 1, "disagree": 1}, "on_each_pair's_order": {"agree": 1, "disagree": 0}}, "HSE06-D3(BJ) against r²SCAN+rVV10": {"on_each_member's_sign": {"agree": 2, "disagree": 0}, "on_each_pair's_order": {"agree": 1, "disagree": 0}, "mean_difference": 0.21, "mean_absolute_difference_as_percent_of_the_mean_size": 29.0, "mean_absolute_difference_in_changes_between_members_as_percent_of_their_mean_size": 5.7}, "rev-vdW-DF2 against r²SCAN+rVV10": {"on_each_member's_sign": {"agree": 2, "disagree": 0}, "on_each_pair's_order": {"agree": 1, "disagree": 0}, "mean_difference": 0.13, "mean_absolute_difference_as_percent_of_the_mean_size": 17.9, "mean_absolute_difference_in_changes_between_members_as_percent_of_their_mean_size": 5.7}, "RPBE against r²SCAN+rVV10": {"on_each_member's_sign": {"agree": 1, "disagree": 1}, "on_each_pair's_order": {"agree": 1, "disagree": 0}, "mean_difference": 0.57, "mean_absolute_difference_as_percent_of_the_mean_size": 78.6, "mean_absolute_difference_in_changes_between_members_as_percent_of_their_mean_size": 17.1}}}]}